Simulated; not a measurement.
{"formula": "RuRh2PtGa4", "space_group": "R-3m", "property": "optical response and colour of a metal", "method": {"name": "r²SCAN", "program": "dft", "known_error": "In our tests on 21 metals, its reflectance near 633 nm missed the measured one by 4 percentage points in the median, but by 19 to 28 in copper, TiN and AuAl₂, and in an earlier test by 38 in VN."}, "notes": ["The spectrum is that of independent particles, without local fields or spin–orbit coupling. The free electrons' damping isn't calculated, but taken as 0.1 eV. The transitions between bands are smeared by 0.1 eV, and their lifetimes, which would smooth peaks and dips, are left out.", "A reflectance is a flat surface's at normal incidence, and the colour is that of its mirror reflection in daylight. They and ε are means over polarisations. The film is free-standing and has that mean ε, and the sunlight is AM1.5G. The sphere is far smaller than the wavelength, and a value for a range is a mean over photon energy.", "The lowest plasmon is taken as the first energy at which ε₁ rises through zero with an ε₂ under 2, or under 5 if that zero is sharp. The strongest peak of energy loss can lie far higher. Over 8 eV ε₁ often grazes zero, so the plasmon can be many eV wide, and another zero could have counted. Its energy hasn't been tested against measurement."], "structure": {"cell": {"a": 4.268, "c": 20.978}, "sites": [["Ru", "3a", 0, 0, 0], ["Rh", "6c", 0, 0, 0.2472], ["Pt", "3b", 0, 0, 0.5], ["Ga", "6c", 0, 0, 0.1216], ["Ga", "6c", 0, 0, 0.3718]], "relaxed_in": "r²SCAN", "starting_structure": "a calculated one from the Alexandria database"}, "values": {"unscreened_plasma_energy_of_free_electrons_eV": 4.64, "least_unscreened_plasma_energy_over_polarisations_eV": 3.94, "polarisation_of_plasmon_and_onset": "across c", "lowest_plasmon_eV": 19.6, "interband_onset_eV": null, "reflectance_percent": {"450 nm": 46, "550 nm": 50, "633 nm": 54, "650 nm": 53}, "permittivity_at_633_nm": {"ε1": 1.8, "ε2": 23}, "interband_ε2": {"0.5 eV": 27, "0.75 eV": 33, "1 eV": 29, "1.25 eV": 23, "1.5 eV": 18, "2 eV": 22, "3 eV": 12, "5 eV": 6.3}, "colour_CIELAB": {"L*": 77, "a*": 2, "b*": 5, "C*": 6}, "sunlight_absorbed_by_an_opaque_piece_percent": 46, "daylight_through_a_10_nm_film_percent": 26, "width_of_hyperbolic_range_eV": 0.0, "absorption_of_a_small_sphere_in_water_um2_per_um3": {"400 to 700 nm": 16, "700 to 1350 nm": 6.1}, "mean_interband_ε2_from_800_to_2500_nm": 26}, "ground_state": {"method": "r²SCAN", "program": "dft", "energy_above_hull_meV_per_atom": 60, "magnetic_order": "none"}, "notes_on_the_results": {"notes": ["The free electrons' plasma energy is 4.64 eV (5.0 across c and 3.9 along c). The plasmon is given for light polarised across c, where the crystal conducts best. That polarisation's ε₁ first rises through zero at 1.39 eV, but with an ε₂ of 20 that is too damped to count as a plasmon. The lowest zero that is sharp, or has little loss, is the plasmon at 19.60 eV.", "Up to 8 eV, the mean ε₂ of the transitions between bands has local peaks of 32 at 0.8 eV, 22 at 1.9 eV and 12 at 7.2 eV. For light polarised across c, the ε₂ of the transitions between bands is already over 1 at 0.3 eV, the lowest energy that is looked at, so no onset is given. A clear window, in which it stays under 1 just above the plasmon, is looked for only where the plasmon lies under 5 eV.", "At 633 nm, depending on the polarisation, it reflects 52% across c and 59% along c, a contrast of 7 points.", "Between 0.5 and 5 eV, a small sphere of it in water absorbs with its most prominent peak at 4.84 eV, where its cross-section for each volume is 48 μm² per μm³ and ε is 1.7 + 6.6i. The sphere's plasmon needs ε₁ near −3.5 and a small ε₂.", "From 1.98 eV to 2.37 eV, ε₁ is negative for one polarisation and positive for another, and that is the widest of several such stretches. But to count as hyperbolic it has to be larger in size than ε₂ in both, and no such range is 0.05 eV wide. Within that stretch it comes nearest at 2.30 eV, where ε is 2.0 + 16i across c and −1.8 + 13i along c."]}, "run_times": {"this_property": ["r²SCAN single point with independent-particle optics (8 atoms, 500 k-points, 116 bands, k·p interpolation between the k-points): 87 s on 4 vCPUs (AMD EPYC)."]}}